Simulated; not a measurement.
{"what": "Modifying a surface, as before an etch: added HF, on Si(110), with one H on each top Si atom", "coverage": "3 HF molecules in the cell, which is 2.4 per nm², or 1/2 for each (1×1) cell of the unreconstructed face", "series": "The coverage changes, through 1, 2, 3, 4 and 6 in the cell.", "method": "Plane-wave PAW DFT in our DFT code, with a smooth cutoff centred on 570 eV, a Γ-centred 3×3 mesh, a dipole correction, and Gaussian smearing of 0.02 eV, extrapolated to zero. Slabs and gases were relaxed in r²SCAN+rVV10. RPBE, rev-vdW-DF2 and HSE06 are single points on the r²SCAN+rVV10 structures and lattice, and of those only rev-vdW-DF2 has dispersion. The cell keeps the untreated lattice, so a modified layer can be strained. Energies have no zero-point, thermal or spin–orbit terms, and none is a barrier. Each slab's energy had a search for lower electronic states, spin-polarised ones included (a lighter one in HSE06). Each gas is the lowest of a few shapes, in each functional's own lowest spin, which needn't be the measured ground state.", "starting_surface": "H₂₄Si₆₀, over 125.4 Å². The slab was cut from the bulk crystal, with 5 atomic layers and an H-capped back. The lowest layer and its H are held.", "search": "Basin hopping with short anneals, on the learned potentials PET-MAD-XS and PET-MAD-S (1.6), which have no spin, tried 6,992 structures, with the added atoms on the surface, in its bonds and beneath it. From the lowest, 400 more were tried on another learned potential. In at least one round the lowest there didn't count, as part of its layer had come off or stood too high. The lowest structures on like materials and with other added elements were also tried here, first on a learned potential. The surface's own atoms could move, but none was added or lost. A structure didn't count if a molecule had come off (but for a hydride that hydrogen bonds hold), if two like added atoms had bonded, if one lay among the held atoms, or if it stood over 6 Å above the starting top. DFT calculated 20 of them and relaxed 10, with PET-MAD-S choosing the optimiser's steps. The lowest in this cell needn't be the real surface's form, nor one that it can reach.", "known_errors": "This kind's check against measurements passed for structures, and missed for energies and levels. In r²SCAN+rVV10, 25 bond lengths of adatoms on metals, Si and Ge were off by a mean 1.3% (0.03 Å), and the commonest site was right in all 30 layers, though for I on Ni(100) the lowest structure was a rebuilt one, and not the measured overlayer. It overbound H, O, Cl and I on metals by a mean 12% of the bond to the free atom (0.41 eV in 14 cases, against a mark of 8%), and by 28% in the four with a halogen. On those 14, rev-vdW-DF2 erred by 12% and RPBE by 5%. They take the lowest calculated coverage, which can be below the measured one. In r²SCAN+rVV10, eight changes of a work function, ionisation energy or electron affinity were off by a mean 38% (0.51 eV, against a mark of 25%), and 11 of 12 measured signs were right. The largest error was 87% (2.6 eV), for O on diamond, where the search found a rebuilt layer that the real surface needn't have. No binding energy was checked on a semiconductor. Against nine measured enthalpies of reactions among main-group gases, the bare electronic energies were off by a mean 2% (0.16 eV) in r²SCAN+rVV10, 8% in RPBE, 5% in rev-vdW-DF2 and 2% in HSE06. Against four of tungsten's fluorides, which also lack spin–orbit coupling, r²SCAN+rVV10 overbound by a mean 7% (0.9 eV). Removal energies haven't been checked against measurements, and aren't etch rates. They can jump by several eV between coverages, with how well the hole heals. Of about 1,600 whose remaining atoms another calculation also reached, a fifth were over 10% lower with the rest in its lowest known form. RPBE's removal energies can be far below the others'. In one test each on Si, TiN and HfO₂, relaxing the slabs in RPBE at its own volume raised them by 1, 5 and 19% (up to 0.65 eV), which closed under a fifth of that difference. A second search, twice as hard and from another seed, ended over 0.05 eV a cell above or below the first in 3 of 78 plain overlayers, and in 33 of 76 rebuilt layers. Those 33 differed by a median 3% of the mean reaction energy (0.04 eV), and four by over 10%. On the same structures and one k-point, VASP differed from our DFT code by a mean 0.7% in both 173 reaction energies (0.01 eV) and 100 removal energies (0.03 eV). Lower structures can still have been missed. A rebuilt layer's shift of levels depends on the structure that its search ended in, which all the methods share. In 76 such layers a second search moved it by a mean 22% (0.24 eV) in r²SCAN+rVV10, and by up to 2 eV, with a change of sign. It moved 78 plain overlayers' shifts by a mean 4%, and seven of those by 0.05 to 0.5 eV.", "lowest_structure_in_r²SCAN+rVV10": "Back bonds broken in the cell: 3. Added atoms that lie beneath a neighbour: 0. Atoms other than H, N, O, S and halogens that lie over 1.2 Å from the starting places that they best match: 2 Si (up to 4.0 Å; 1 lifted by over 1.5 Å, and at most 2.3). Still whole: 0 of the 3 HF.", "reaction_energies_eV (negative is downhill)": [{"reaction": "HF(g) → HF(surface, split or whole)", "mean_from_the_starting_surface": {"r²SCAN+rVV10": -1.04, "RPBE": -0.67, "rev-vdW-DF2": -0.93, "HSE06": -0.83}, "methods_on_its_sign": "they agree", "mean_from_2_to_3_in_the_cell": {"r²SCAN+rVV10": -0.94, "RPBE": -0.6, "rev-vdW-DF2": -0.83, "HSE06": -0.74}}], "taking_off_an_atom": {"about": "The energy to take one atom of the surface into the gas, alone or with ligands from within 5 Å. PET-MAD-S ranked up to 12 unlike atoms that have enough within that reach, mostly with only their own and the nearest others, and DFT relaxed what the easiest of those left behind. That had no further search, so each value is an upper bound on its reaction's energy in this cell. A lone atom was taken from a modified site. Bonds and moves are net changes, since a like atom can drop into the hole. Only these products were tried.", "from_this_surface": [{"leaves_as": "SiF₃(g)", "its_unpaired_electrons_in_r²SCAN+rVV10": 1, "energy_eV": {"r²SCAN+rVV10": 3.08, "RPBE": 2.49, "rev-vdW-DF2": 3.04, "HSE06": 2.91}, "methods_on_the_sign": "they agree", "bonds_cut": {"Si–Si": 1}, "its_ligands": "It had 3 of its 3 ligands already.", "atoms_tried": 2, "largest_move_of_the_rest_Å": 1.09, "with_the_rest_in_its_lowest_known_form": {"about": "Another calculation reached a lower structure of the remaining atoms, by taking SiH₃ off the surface with added H (6 in the cell), in another structure of that surface. Getting there from this one may take several hops, which weren't calculated.", "energy_eV": {"r²SCAN+rVV10": 2.45, "RPBE": 1.75, "rev-vdW-DF2": 2.42, "HSE06": 2.24}}}, {"leaves_as": "SiF₂(g)", "its_unpaired_electrons_in_r²SCAN+rVV10": 0, "energy_eV": {"r²SCAN+rVV10": 2.03, "RPBE": 1.27, "rev-vdW-DF2": 1.63, "HSE06": 1.71}, "methods_on_the_sign": "they agree", "bonds_cut": {"Si–Si": 1, "Si–F": 1}, "net_bonds_gained_by_the_rest": {"Si–F": 1}, "its_ligands": "It had 2 of its 2 ligands already.", "atoms_tried": 4, "largest_move_of_the_rest_Å": 1.98}], "from_the_starting_surface": [{"leaves_as": "SiH(g)", "its_unpaired_electrons_in_r²SCAN+rVV10": 1, "energy_eV": {"r²SCAN+rVV10": 6.34, "RPBE": 5.36, "rev-vdW-DF2": 5.85, "HSE06": 6.21}, "methods_on_the_sign": "they agree", "bonds_cut": {"Si–Si": 3}, "net_bonds_gained_by_the_rest": {"Si–Si": 2}, "its_ligands": "It had 1 of its 1 ligand already.", "atoms_tried": 2, "largest_move_of_the_rest_Å": 1.29, "doubts": ["Some of these results are doubtful; see the notes after them."], "notes_on_the_results": {"doubts": ["It has little or no gap in r²SCAN+rVV10, and the mesh was chosen for a slab with one."]}}]}, "the_modified_layer": {"about": "All in r²SCAN+rVV10, as means over each group. For the surface's own atoms, two numbers are the values before and after the modification. Bonds are judged by distance. A back bond joins two of the starting surface's atoms, other than H and terminal groups, and counts as broken once it's 25% longer or another atom has gone into it. ICOHP (more negative for a stronger covalent bond, and not a bond energy) and the bond order ICOBI come from our DFT code's own, still provisional projection, and compare only between bonds of the same elements. Bader's charges are left out where their basins are in doubt. Löwdin's depend on the projection, and show only trends.", "added_atoms": [{"atoms": "3 F, bonded to 1 Si", "height_over_those_Å": 0.59, "Bader_charge_e": -0.87, "Löwdin_charge_e": -0.47, "F–Si": {"length_Å": 1.582, "ICOHP_eV": -8.69, "ICOBI": 0.68}}, {"atoms": "3 H, bonded to 1 Si", "height_over_those_Å": 1.02, "Bader_charge_e": -0.67, "Löwdin_charge_e": -0.07, "H–Si": {"length_Å": 1.488, "ICOHP_eV": -6.17, "ICOBI": 0.93}}], "lowest_and_highest_added_atom_over_the_starting_top_Å": [-2.02, 2.0], "mean_distance_to_the_nearest_like_added_atom_Å": {"F": 2.52, "H": 4.73}, "the_surface's_atoms": [{"atoms": "1 lifted Si, bonded to 3 F of the added atoms", "rise_Å": 2.26, "Bader_charge_e": [0.67, 2.13], "change_of_Löwdin_charge_e": 1.56, "back_bonds_an_atom": {"before": 3.0, "kept": 1.0, "broken": 2.0}, "kept_back_bonds": {"to": "Si", "length_Å": [2.344, 2.338], "ICOHP_eV": [-5.58, -6.09], "ICOBI": [0.953, 0.886]}}, {"atoms": "3 Si, bonded to 1 H of the added atoms", "rise_Å": 0.43, "Bader_charge_e": [0.45, 1.14], "change_of_Löwdin_charge_e": 0.13, "back_bonds_an_atom": {"before": 3.3, "kept": 2.3, "broken": 1.0}, "kept_back_bonds": {"to": "Si", "length_Å": [2.349, 2.349], "ICOHP_eV": [-5.55, -5.58], "ICOBI": [0.94, 0.949]}}], "broken_back_bonds_in_the_cell": 3}, "levels_eV": {"about": "The edges are the highest filled and lowest empty levels on the mesh, from the vacuum over the top face. The whole slab's are often states of its untreated back, so the upper half's take only levels with a third or more of their weight above about the starting slab's middle, and can jump by 1 eV or more as a level crosses that share. They are a thin slab's, which may be surface states, and aren't the bulk's ionisation energy or electron affinity.", "edges": {"r²SCAN+rVV10": {"before": {"whole_slab": [-4.82, -3.59], "upper_half": [-4.82, -3.59]}, "after": {"whole_slab": [-5.33, -4.02], "upper_half": [-5.33, -4.02]}}, "HSE06": {"before": {"whole_slab": [-5.05, -3.4], "upper_half": [-5.05, -3.4]}, "after": {"whole_slab": [-5.6, -3.87], "upper_half": [-5.6, -3.87]}}}, "rise_of_the_vacuum_level_over_the_held_atoms'_potential": {"r²SCAN+rVV10": 0.48, "RPBE": 0.46, "rev-vdW-DF2": 0.47, "HSE06": 0.51}}, "other_structures": {"others_that_r²SCAN+rVV10_relaxed_to_within_0.01_to_0.2_eV_a_cell": 2}, "structure": {"about": "Relaxed in r²SCAN+rVV10, in Cartesian Å, and without its 46 deepest atoms.", "cell": [[11.531, 0.0, 0.0], [0.0, 10.872, 0.0], [0.0, 0.0, 30.0]], "added": ["F 9.96 4.10 14.09", "F 7.71 3.04 13.63", "F 9.81 1.66 13.45", "H 7.69 9.25 13.40", "H 0.87 4.35 11.59", "H 7.63 0.50 10.07"], "others": ["Si 9.21 3.09 13.14", "H 7.64 0.53 12.36", "H 3.93 0.82 12.11", "H 3.80 6.28 12.10", "H 0.10 0.85 12.09", "H 7.62 6.32 12.09", "Si 7.70 9.95 12.08", "H 5.69 3.22 12.05", "H 1.96 8.61 12.05", "H 2.65 2.82 12.02", "H 10.25 8.22 11.96", "H 5.15 8.23 11.95", "H 10.62 4.82 11.17", "Si 9.74 9.30 11.06", "Si 2.13 3.82 11.04", "Si 5.69 9.28 11.02", "Si 9.41 3.98 10.99", "Si 0.01 10.82 10.91", "Si 3.92 10.83 10.89", "Si 7.61 5.45 10.87", "Si 3.80 5.44 10.87", "Si 1.97 9.52 10.86", "Si 5.71 4.11 10.85", "H 0.12 6.06 10.16", "Si 9.60 2.69 9.01", "Si 1.92 2.67 9.00", "Si 11.52 1.33 9.00", "Si 9.60 8.17 8.99", "Si 3.86 1.33 8.97", "Si 5.78 8.14 8.97", "Si 7.70 6.79 8.95", "Si 3.84 6.80 8.95", "Si 5.74 2.74 8.95", "Si 1.95 8.20 8.93", "Si 0.03 6.87 8.91", "Si 7.66 1.39 8.88", "Si 9.61 4.08 7.09", "Si 1.92 4.06 7.08"]}, "run_times": ["r²SCAN+rVV10 relaxation of the starting surface in our DFT code, with other functionals' single points (84 atoms): 344 s on 16 vCPUs (AMD EPYC).", "r²SCAN+rVV10 relaxations of a gas in our DFT code, with other functionals' single points, 4 runs (2 to 4 atoms): 303 to 1,851 s each on 8 vCPUs (AMD EPYC).", "relaxations with the treatment undone, on the learned potential PET-MAD-S (1.6): 30 s on 16 vCPUs (AMD EPYC).", "r²SCAN+rVV10 relaxations of the surfaces that products leave behind, in our DFT code, with other functionals' single points, 2 runs (82 to 86 atoms): 886 to 1,078 s each on 16 vCPUs (AMD EPYC).", "HSE06 single points in our DFT code, from r²SCAN+rVV10's states, 2 runs (84 to 90 atoms): 1,144 to 3,300 s each on 32 vCPUs (Intel Xeon).", "a look for atoms to remove, on the learned potential PET-MAD-S (1.6), 2 runs: 24 to 26 s each on 16 vCPUs (Intel Xeon).", "basin hopping on the learned potentials PET-MAD-XS and PET-MAD-S (1.6), 2 runs (90 atoms): 785 to 1,104 s each on 16 vCPUs (Intel Xeon).", "random changes to structures, with no calculation, 2 runs: 4 to 5 s each on 4 vCPUs (AMD EPYC).", "relaxations with a learned potential, and not DFT, 4 runs (90 atoms): 1 to 26 s each on one shared H100.", "r²SCAN+rVV10 relaxations of a coverage's candidates in our DFT code, with other functionals' single points (90 atoms): 1,273 s on 16 vCPUs (AMD EPYC)."]}